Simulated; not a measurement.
{"formula": "C2H7N4NaO2", "space_group": "Pnma", "property": "band gap under pressure", "method": {"name": "r²SCAN+rVV10, from cells of slightly less and more volume with the shape and atoms relaxed, at 0 K", "program": "dft", "known_error": "In our tests of r²SCAN on nine mostly stiff crystals without moments, the gap's dE/d ln V was on average 1.0 eV from the measured one and its dE/dP 7 meV per GPa, though a soft crystal's error per GPa can be many times that."}, "notes": ["Its molecules, chains or layers are only weakly bound to one another, so the modulus, and any slope per GPa, is rough.", "The remaining notes are on the crystal's structure and ground state.", "The gap in r²SCAN+rVV10 is typically 20 to 30% too narrow, by our tests."], "caution": "Some of these results are doubtful; see the notes after them.", "values": {"gap_slope_with_pressure_meV_per_GPa": -52.0, "gap_slope_with_log_volume_eV": 1.4, "least_direct_gap_slope_with_log_volume_eV": 1.38, "hydrostatic_bulk_modulus_GPa": 26.9}, "structure": {"cell": {"a": 6.833, "b": 6.748, "c": 12.01}, "sites": [["Na", "4c", 0.1331, 0.25, 0.2241], ["C", "4c", 0.1182, 0.25, 0.518], ["C", "4c", 0.3339, 0.25, 0.5282], ["O", "8d", 0.1263, 0.5098, 0.7796], ["N", "4c", 0.0169, 0.25, 0.4228], ["N", "4c", 0.3163, 0.25, 0.938], ["N", "4c", 0.3284, 0.25, 0.0469], ["N", "4c", 0.4974, 0.25, 0.8946], ["H", "4c", 0.3751, 0.25, 0.6157], ["H", "8d", 0.0777, 0.0789, 0.7212], ["H", "8d", 0.1028, 0.6197, -0.0115], ["H", "8d", 0.1755, 0.0778, 0.8379]], "relaxed_in": "r²SCAN+rVV10", "starting_structure": "a measured one from the Crystallography Open Database"}, "ground_state": {"method": "r²SCAN+rVV10", "program": "dft", "energy_above_hull_meV_per_atom": 155, "band_gap_eV": 5.31, "magnetic_order": "none"}, "notes_on_the_results": {"notes": ["With 2% less and more volume (steps of 0.02 in ln V), and the shape and atoms relaxed, the pressure changes by +0.57 and −0.51 GPa, which is a bulk modulus of 26.9 GPa. Each 1% of volume changes a by 0.29%, b by 0.56% and c by 0.15%.", "The r²SCAN+rVV10 gap changes by −29 meV when squeezed and by +27 meV when stretched, so dE/d ln V is 1.40 eV and dE/dP is −52.0 meV per GPa.", "The least direct gap changes by −28 meV when squeezed and by +27 meV when stretched, so its dE/d ln V is 1.38 eV and its dE/dP is −51.3 meV per GPa.", "Its elastic constants didn't settle whether the structure is mechanically stable, and these results are for it with its symmetry kept.", "The remaining notes are on the crystal's structure and ground state.", "Its volume ends 7% smaller than in the measured structure from which it began. The calculation leaves out thermal and zero-point expansion."]}, "run_times": {"this_property": ["r²SCAN+rVV10 relaxation in a fixed cell, 8 runs (64 atoms, 64 k-points): from 21 s (1 step) to 60 s (9 steps) on 16 vCPUs, summing to 4.7 min.", "r²SCAN+rVV10 single point with band energies, 3 runs (64 atoms, 18 k-points, bands at 36 k-points): 16 to 18 s each on 16 vCPUs (AMD EPYC), summing to 50 s.", "Together these used 88 vCPU-minutes."]}}